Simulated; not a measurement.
{"formula": "Sc2ZrIr3", "space_group": "Cmmm", "property": "Mössbauer parameters", "of": {"nucleus": "193Ir"}, "method": {"name": "r²SCAN", "program": "dft", "known_error": "These runs use's own PAW data, which differ from the ground state's."}, "notes": ["Spin–orbit coupling is left out, which can move the gradients at and beside Ir. In our tests it moved some heavy elements' by next to nothing, and Bi's in Bi₂Se₃ by over half."], "values": {"sites": {"Ir1": {"isomer_shift_mm_per_s": 1.28, "quadrupole_splitting_mm_per_s": 1.3, "Vzz_1e21_V_per_m2": 8.42, "asymmetry": 0.01, "Vzz_axis": "along c"}, "Ir2": {"isomer_shift_mm_per_s": 1.27, "quadrupole_splitting_mm_per_s": 1.29, "Vzz_1e21_V_per_m2": 8.34, "asymmetry": 0.06, "Vzz_axis": "along c"}}, "mean_isomer_shift_mm_per_s": 1.28}, "structure": {"cell": {"a": 4.453, "b": 13.353, "c": 3.442}, "sites": [["Sc", "4i", 0, 0.3309, 0], ["Zr", "2a", 0, 0, 0], ["Ir", "2c", 0.5, 0, 0.5], ["Ir", "4j", 0, 0.1652, 0.5]], "relaxed_in": "r²SCAN", "starting_structure": "a calculated one from the Alexandria database"}, "ground_state": {"method": "r²SCAN", "program": "dft", "energy_above_hull_meV_per_atom": 27, "magnetic_order": "none"}, "notes_on_the_results": {"notes": ["The parameters are for atoms at rest. Velocities are for the γ ray of 73 keV. The splitting has the sign of eQVzz, for the ground level's tabulated quadrupole moment Q of +751 mb (Stone, IAEA, INDC(NDS)-0833, 2021). A site's number counts its element's sites in the structure's order.", "By Löwdin's projections in the DFT code, Ir1's d orbitals hold 8.07 electrons, and dxy + dx²−y² − (dxz + dyz)/2 − dz² is −0.10, with z along the axis of Vzz; Ir2's d orbitals hold 8.10 electrons, and dxy + dx²−y² − (dxz + dyz)/2 − dz² is −0.10, with z along the axis of Vzz. These counts move charge from anions to cations, so they compare only between sites with like neighbours, and to about 0.03 electron. A positive imbalance makes Vzz more positive, but uneven p orbitals, which aren't counted, often outweigh it.", "The isomer shift is against Ir metal, from the density at the nucleus by a straight line that is fitted to the measured shifts of 7 sites. So few sites make the known error itself unsure, and five of them are complex ions, which we calculated in salts of our own choice."]}, "run_times": {"this_property": ["r²SCAN single point with electric field gradients (6 atoms, 3,900 k-points): 60 s on 4 vCPUs (Intel Xeon).", "r²SCAN single point with electric field gradients on a coarser k-mesh as a check (6 atoms, 1,800 k-points): 26 s on 4 vCPUs (Intel Xeon).", "r²SCAN single point (6 atoms, 864 k-points): 36 s on 4 vCPUs (Intel Xeon).", "Together these used 8.1 vCPU-minutes."]}}